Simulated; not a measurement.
{"formula": "Ca2Ni3CuSi2", "space_group": "P3m1", "property": "relaxed structure and formation energy", "method": {"name": "r²SCAN", "program": "dft", "known_error": "On alloys and other crystals with few anions or none in our tests, it missed measured formation enthalpies by 0.05 eV per atom and volumes by 1.5% on average. Its competing phases and elements may have used any of our builds. Put on one zero, their energies agreed within 0.13 meV per atom in nine of ten, but about one magnetic run in fifty ended in another state."}, "notes": ["A learned potential took the relaxation's first steps, and DFT finished it. No distortion of lower symmetry was looked for, except any that an order of spins or orbitals brings, so the crystal may be unstable against one.", "The hull is built from a list of measured and predicted phases of these elements, in the same method. Most of those were relaxed by a learned potential and then loosely by DFT, which in a few left the potential's cell as it was.", "In our tests the cohesive energies of 22 transition metals missed by 0.4 eV per atom on average, and a compound carries its elements' errors in proportion.", "The states at the Fermi level are averaged over about 0.1 eV.", "A label such as Ca1 counts that element's sites, in the structure's order.", "The formation energy is relative to fcc Ca, ferromagnetic fcc Ni, fcc Cu and diamond Si.", "Our list of phases has no other structure of this formula, so none was compared."], "structure": {"cell": {"a": 3.986, "c": 9.865}, "sites": [["Ca", "1a", 0, 0, 0], ["Ca", "1b", "1/3", "2/3", 0.4948], ["Ni", "1a", 0, 0, 0.2825], ["Ni", "1a", 0, 0, 0.7111], ["Ni", "1b", "1/3", "2/3", 0.2065], ["Cu", "1b", "1/3", "2/3", 0.7901], ["Si", "1c", "2/3", "1/3", 0.2447], ["Si", "1c", "2/3", "1/3", 0.7321]], "relaxed_in": "r²SCAN", "before_relaxation": {"source": "a calculated one from the Open Quantum Materials Database", "space_group": "P3m1", "cell": {"a": 4.016, "c": 9.853}, "sites": [["Ca", "1a", 0, 0, 0], ["Ca", "1b", "1/3", "2/3", 0.4929], ["Ni", "1a", 0, 0, 0.2843], ["Ni", "1a", 0, 0, 0.7084], ["Ni", "1b", "1/3", "2/3", 0.2034], ["Cu", "1b", "1/3", "2/3", 0.791], ["Si", "1c", "2/3", "1/3", 0.2437], ["Si", "1c", "2/3", "1/3", 0.7315]]}}, "values": {"formation_energy_eV_per_atom": -0.501, "energy_above_hull_meV_per_atom": 6, "cohesive_energy_eV_per_atom": 4.42, "band_gap_eV": 0.0, "states_at_fermi_level_per_eV_per_atom": 0.45, "unenhanced_sommerfeld_coefficient_mJ_per_K2_per_mol_of_atoms": 1.05, "density_g_per_cm3": 4.6, "volume_Å3_per_atom": 16.97, "magnetic_order": "none", "dimensions_of_bonding": 3, "is_polar": true, "nearest_neighbours_Å": {"Ni–Si": 2.31, "Cu–Si": 2.37, "Ca–Ni": 2.79}, "neighbours": {"Ca1": "5 Ni (1 at 2.79, 1 at 2.85 and 3 at 3.07 Å), 3 Cu at 3.10 Å and 6 Si (3 at 3.33 and 3 at 3.50 Å)", "Ca2": "7 Ni (1 at 2.84, 3 at 3.11 and 3 at 3.14 Å), 1 Cu at 2.91 Å and 6 Si (3 at 3.28 and 3 at 3.37 Å)", "Ni1 and Ni3": "3 Si at 2.33 Å, 3 Ni at 2.42 Å and 4 Ca at 2.79 to 3.11 Å", "Ni2": "3 Si at 2.31 Å, 3 Cu at 2.43 Å and 4 Ca (1 at 2.85 and 3 at 3.14 Å)", "Cu": "3 Si at 2.37 Å, 3 Ni at 2.43 Å and 4 Ca (1 at 2.91 and 3 at 3.10 Å)", "Si1": "6 Ni at 2.33 Å and 6 Ca (3 at 3.33 and 3 at 3.37 Å) [distorted icosahedron]", "Si2": "3 Ni at 2.31 Å, 3 Cu at 2.37 Å and 6 Ca (3 at 3.28 and 3 at 3.50 Å)"}, "shortest_distances_of_other_pairs_Å": {"Ca–Ca": 3.99, "Cu–Cu": 3.99, "Si–Si": 3.99}, "lowest_mixture_of_other_formulas": [{"formula": "CaNi2Si", "space_group": "P6_3/mmc", "share_of_atoms": 0.4, "formation_energy_eV_per_atom": -0.546, "structure_is_from": "the Materials Project"}, {"formula": "CaNiSi", "space_group": "P2_1/c", "share_of_atoms": 0.3, "formation_energy_eV_per_atom": -0.596, "structure_is_by_analogy": true}, {"formula": "CaCu5", "space_group": "P6/mmm", "share_of_atoms": 0.15, "formation_energy_eV_per_atom": -0.115, "structure_is_from": "the Materials Project"}, {"formula": "CaNi3Si2", "space_group": "Imma", "share_of_atoms": 0.15, "formation_energy_eV_per_atom": -0.614, "structure_is_from": "our own calculations"}], "energy_above_that_mixture_meV_per_atom": 6}, "notes_on_the_results": {"notes": ["No lower state came from starting with parallel or opposed spins."]}, "run_times": {"relaxation_and_ground_state": ["The learned potential PET-OMat, first guess at the structure, which DFT may not use (8 atoms): 10 s on 4 vCPUs (Intel Xeon).", "r²SCAN single point, 10 runs (8 atoms): from 11 s (243 k-points, light settings) to 23 s (735 k-points) on 4 vCPUs (AMD EPYC), summing to 2.8 min.", "r²SCAN single point, 2 runs (16 atoms, 200 k-points, spin-polarised, light settings): 27 to 50 s each on 16 vCPUs.", "r²SCAN relaxation, 2 runs (8 atoms, 5 steps): 12 s (400 k-points) and 14 s (735 k-points) on 16 vCPUs (AMD EPYC).", "r²SCAN single point with band energies (8 atoms, 400 k-points, bands at 235 k-points): 11 s on 16 vCPUs (AMD EPYC).", "Together these used 42 vCPU-minutes."]}}